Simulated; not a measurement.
{"formula": "ZrNbMo", "space_group": "Imma", "property": "plasma frequency and Fermi velocity", "method": {"name": "r²SCAN", "program": "The DFT code and BoltzTraP2 26.3.1", "known_error": "In our tests on 28 metals, its plasma frequencies missed the measured ones by 13% in the median and were mostly too high, most of all in the magnets Fe and FeSn, at 1.7 and 2.6 times the measured."}, "notes": ["BoltzTraP2 interpolated the bands from 729 irreducible k-points. The sums over the Fermi surface are at 300 K, without spin–orbit coupling. The plasma frequency is Drude's, unscreened. All electrons are taken to have one mean free path λ, which isn't calculated. Correlations that make electrons heavier are left out."], "structure": {"cell": {"a": 5.361, "b": 5.581, "c": 7.688}, "sites": [["Zr", "4e", 0, 0.25, 0.6237], ["Nb", "4a", 0, 0, 0], ["Mo", "4c", 0.25, 0.25, 0.25]], "relaxed_in": "r²SCAN", "starting_structure": "a calculated one from the Alexandria database"}, "values": {"plasma_frequency_eV": 4.51, "rms_fermi_velocity_1e5_m_per_s": 4.01, "resistivity_times_mean_free_path_1e-16_ohm_m2": 10.8, "lowest_plasma_frequency_eV": 4.21, "highest_plasma_frequency_eV": 4.99, "resistivity_times_mean_free_path_along_best_axis_1e-16_ohm_m2": 9.36, "resistivity_times_mean_free_path_along_worst_axis_1e-16_ohm_m2": 12.0}, "ground_state": {"method": "r²SCAN", "program": "dft", "energy_above_hull_meV_per_atom": 16, "magnetic_order": "none"}, "notes_on_the_results": {"notes": ["The plasma frequency is 4.99 eV along a, 4.28 along c and 4.21 along b, with a root mean square of 4.51. On their own k-mesh, these sums have 0.93 states per eV and atom at the Fermi level.", "The resistivity times λ is 9.36 × 10⁻¹⁶ Ω m² along a, 11.6 along c and 12.0 along b, with a harmonic mean of 10.8."]}, "run_times": {"this_property": ["r²SCAN single point with band energies (6 atoms, 400 k-points, bands at 110 k-points): 14 s on 4 vCPUs (AMD EPYC).", "r²SCAN single point with band energies, 4 runs (6 atoms, 400 k-points): from 9 s (bands at 320 k-points) to 13 s (bands at 729 k-points) on 16 vCPUs (AMD EPYC), summing to 44 s.", "BoltzTraP2, band interpolation and Boltzmann transport, 3 runs (6 atoms, 8 bands): from 6 s (110 irreducible k-points) to 10 s (729 irreducible k-points) on 4 vCPUs (Intel Xeon), summing to 23 s.", "Together these used 14 vCPU-minutes."]}}